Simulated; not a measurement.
{"formula": "FeHP2O7", "space_group": "P2_1/c", "property": "Bader charges", "method": {"name": "r²SCAN+U (U = 2.5 eV on Fe), with Bader's analysis of the density", "program": "our DFT code", "known_error": "In our tests on over 100 crystals, our DFT code's and VASP's mean charges of an element differed by 0.01 e in the median, and by about 0.3 e at most, in perchlorates, where our DFT code's match a calculation with all the electrons."}, "notes": ["Sites are numbered by element in the order of the structure's list, and are given only where an element's atoms differ by 0.05 e or more.", "A Bader charge is not an oxidation state: in a salt it's usually smaller, and in an alloy it also counts how the atoms share the space.", "Our own script averages the atoms' charges, and gives any maximum of the density on a bond between two like atoms of a non-metal or metalloid to those atoms.", "The remaining notes are on the crystal's structure and ground state.", "In our tests on oxides, the gap in r²SCAN with a U missed measured ones by 0.5 eV on average, and was about as often too wide as too narrow.", "r²SCAN+U can choose the wrong magnetic order, or give one to a crystal that really has none."], "values": {"mean_charges_e": {"Fe": 2.07, "H": 0.66, "P": 3.9, "O": -1.5}, "charges_of_unlike_sites_e": {"O1": -1.5, "O2": -1.5, "O3": -1.51, "O4": -1.49, "O5": -1.6, "O6": -1.5, "O7": -1.44}, "mean_basin_volumes_Å3": {"Fe": 7.6, "H": 1.7, "P": 2.8, "O": 15.6}}, "structure": {"cell": {"a": 7.409, "b": 8.307, "c": 9.828, "beta": 124.71}, "sites": [["Fe", "4e", 0.0457, 0.1977, 0.0225], ["H", "4e", 0.3839, 0.1173, 0.4943], ["P", "4e", 0.061, 0.5096, 0.2388], ["P", "4e", 0.4247, 0.7175, 0.3054], ["O", "4e", 0.0032, 0.5036, 0.3664], ["O", "4e", 0.0718, 0.1592, 0.6887], ["O", "4e", 0.0896, 0.1208, 0.4057], ["O", "4e", 0.2699, 0.7303, 0.6285], ["O", "4e", 0.3053, 0.5794, 0.3389], ["O", "4e", 0.36, 0.1511, 0.1503], ["O", "4e", 0.4607, 0.6449, 0.9262]], "relaxed_in": "r²SCAN+U (U = 2.5 eV on Fe)", "starting_structure": "a calculated one from the Materials Project"}, "ground_state": {"method": "r²SCAN+U", "program": "our DFT code", "energy_above_hull_meV_per_atom": 6, "magnetic_order": "antiferromagnetic"}, "notes_on_the_results": {"notes": ["The remaining notes are on the crystal's structure and ground state.", "The crystal lies 6 meV per atom above another structure of this formula, one from the Materials Project in space group P2_1/c too but with its atoms arranged differently."]}, "run_times": {"this_property": ["Our DFT code, r²SCAN+U single point with Bader charges (88 atoms, 48 k-points, spin-polarised): 2.8 min on 16 vCPUs (AMD EPYC)."]}}